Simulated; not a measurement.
{"formula": "Ba2Ca2Sb2F", "space_group": "I4/mmm", "property": "Mössbauer parameters", "of": {"nucleus": "121Sb"}, "method": {"name": "r²SCAN+rVV10", "program": "dft", "known_error": "In our tests its isomer shifts missed 16 measured ones by 0.5 mm/s on average, and its quadrupole couplings missed 83 measured ones of various elements, three of them Sb's, by 10% in the median."}, "notes": ["The parameters are for atoms at rest. Velocities are for the γ ray of 37.13 keV. The coupling is eQVzz, for the ground level's tabulated quadrupole moment Q of −543 mb (Stone, IAEA, INDC(NDS)-0833, 2021).", "The hyperfine field rests on the calculated magnetic order, leaves out its orbital and dipolar parts, and isn't given as a value. At Sb in Pd₂MnSb it was 15% too large (Phys. Rev. C 13, OSTI 7362589).", "The isomer shift is against InSb, from the density at the nucleus by a straight line that is fitted to the measured shifts of 16 sites. In our tests that line put InSb itself at +0.47 mm/s, and not at zero. How well it ranks similar crystals hasn't been tested.", "Spin–orbit coupling is left out, which can move the gradients at and beside Sb. In our tests it moved some heavy elements' by next to nothing, and Bi's in Bi₂Se₃ by over half.", "The gradients are those of the magnetic state, whose order, uneven filling of the orbitals or slight distortion can give a site a gradient or an asymmetry that the structure's symmetry forbids.", "The remaining notes are on the crystal's structure and ground state.", "r²SCAN+rVV10 can give a metal moments that are too large, or that the real one lacks, and can choose the wrong order."], "structure": {"cell": {"a": 4.865, "c": 18.109}, "sites": [["Ba", "4e", 0, 0, 0.1794], ["Ca", "4c", 0, 0.5, 0], ["Sb", "4e", 0, 0, 0.3803], ["F", "2a", 0, 0, 0]], "relaxed_in": "r²SCAN+rVV10", "starting_structure": "a guess, made by putting other elements into another crystal's structure, and relaxing or resizing it with learned potentials"}, "values": {"sites": {"Sb": {"isomer_shift_mm_per_s": 1.54, "quadrupole_coupling_mm_per_s": 0.13, "Vzz_1e21_V_per_m2": -0.29, "asymmetry": 0, "Vzz_axis": "along c (towards a neighbouring Ba)", "contact_hyperfine_field_T": null}}}, "ground_state": {"method": "r²SCAN+rVV10", "program": "dft", "energy_above_hull_meV_per_atom": 21, "magnetic_order": "ferromagnetic", "kind_of_order_is_decided_in_this_method": false}, "notes_on_the_results": {"notes": ["At Sb the calculation gives a contact hyperfine field of −3.9 T, counted as positive along the crystal's net spin moment.", "By Löwdin's projections, Sb's valence shell holds 1.52 s and 4.08 p electrons, of which the p orbital along the axis of Vzz holds 1.36 electrons, and the two across it 1.36 each on average. These counts move charge from anions to cations, so they compare only between sites with like neighbours, and to about 0.03 electron. In our tests an imbalance of under 0.2 electron followed the gradient poorly. In a few test crystals an s electron was worth about −19 mm/s of shift, and a p electron +1."]}, "run_times": {"this_property": ["r²SCAN+rVV10 single point with electric field gradients, 2 runs (7 atoms, spin-polarised): 40 s (1,125 k-points) and 43 s (1,944 k-points) on 16 vCPUs (AMD EPYC).", "r²SCAN+rVV10 single point (7 atoms, 392 k-points, spin-polarised): 24 s on 16 vCPUs (AMD EPYC).", "Together these used 29 vCPU-minutes."]}}